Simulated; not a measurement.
{"formula": "Zr4AsN2S", "space_group": "P-6m2", "property": "optical response and colour of a metal", "method": {"name": "r²SCAN", "program": "dft", "known_error": "In our tests on 21 metals, its reflectance near 633 nm missed the measured one by 4 percentage points in the median, but by 19 to 28 in copper, TiN and AuAl₂, and in an earlier test by 38 in VN."}, "notes": ["The spectrum is that of independent particles, without local fields or spin–orbit coupling. The free electrons' damping isn't calculated, but taken as 0.1 eV. The transitions between bands are smeared by 0.1 eV, and their lifetimes, which would smooth peaks and dips, are left out.", "A reflectance is a flat surface's at normal incidence, and the colour is that of its mirror reflection in daylight. They and ε are means over polarisations. The film is free-standing and has that mean ε, and the sunlight is AM1.5G. The sphere is far smaller than the wavelength, and a value for a range is a mean over photon energy.", "The lowest plasmon is taken as the first energy at which ε₁ rises through zero with an ε₂ under 2, or under 5 if that zero is sharp. The strongest peak of energy loss can lie far higher. Over 8 eV ε₁ often grazes zero, so the plasmon can be many eV wide, and another zero could have counted. Its energy hasn't been tested against measurement."], "structure": {"cell": {"a": 3.43, "c": 12.097}, "sites": [["Zr", "2g", 0, 0, 0.3508], ["Zr", "2h", "1/3", "2/3", 0.1558], ["As", "1a", 0, 0, 0], ["N", "2i", "2/3", "1/3", 0.2538], ["S", "1d", "1/3", "2/3", 0.5]], "relaxed_in": "r²SCAN", "starting_structure": "a calculated one from the Open Quantum Materials Database"}, "values": {"unscreened_plasma_energy_of_free_electrons_eV": 4.3, "least_unscreened_plasma_energy_over_polarisations_eV": 3.25, "polarisation_of_plasmon_and_onset": "across c", "lowest_plasmon_eV": 20.21, "interband_onset_eV": null, "reflectance_percent": {"450 nm": 55, "550 nm": 51, "633 nm": 57, "650 nm": 58}, "permittivity_at_633_nm": {"ε1": -2.5, "ε2": 19}, "interband_ε2": {"0.5 eV": 27, "0.75 eV": 20, "1 eV": 25, "1.25 eV": 24, "1.5 eV": 27, "2 eV": 18, "3 eV": 13, "5 eV": 6.4}, "plasmonic_quality_−ε1/ε2_at_633_nm": 0.13, "colour_CIELAB": {"L*": 78, "a*": 3, "b*": -1, "C*": 3}, "sunlight_absorbed_by_an_opaque_piece_percent": 43, "daylight_through_a_10_nm_film_percent": 26, "width_of_hyperbolic_range_eV": 0.0, "absorption_of_a_small_sphere_in_water_um2_per_um3": {"400 to 700 nm": 17, "700 to 1350 nm": 4.8}, "mean_interband_ε2_from_800_to_2500_nm": 24}, "ground_state": {"method": "r²SCAN", "program": "dft", "energy_above_hull_meV_per_atom": 98, "magnetic_order": "none"}, "notes_on_the_results": {"notes": ["The free electrons' plasma energy is 4.30 eV (4.7 across c and 3.3 along c). The plasmon is given for light polarised across c, where the crystal conducts best. That polarisation's ε₁ first rises through zero at 1.32 eV, but with an ε₂ of 27 that is too damped to count as a plasmon. The lowest zero that is sharp, or has little loss, is the plasmon at 20.21 eV.", "Up to 8 eV, the mean ε₂ of the transitions between bands has a local peak of 27 at 1.6 eV. For light polarised across c, the ε₂ of the transitions between bands is already over 1 at 0.3 eV, the lowest energy that is looked at, so no onset is given. A clear window, in which it stays under 1 just above the plasmon, is looked for only where the plasmon lies under 5 eV.", "At 633 nm, by axis, ε is −6.5 + 18i across c and 5.4 + 21i along c. Depending on the polarisation, it reflects 60% across c and 51% along c, a contrast of 9 points.", "Between 0.5 and 5 eV, a small sphere of it in water absorbs with its most prominent peak at 4.08 eV, where its cross-section for each volume is 52 μm² per μm³ and ε is −1.8 + 7.9i for the polarisation that absorbs most. The sphere's plasmon needs ε₁ near −3.5 and a small ε₂.", "From 1.50 eV to 3.07 eV, ε₁ is negative for one polarisation and positive for another, and that is the widest of several such stretches. But to count as hyperbolic it has to be larger in size than ε₂ in both, and no such range is 0.05 eV wide. Within that stretch it comes nearest at 2.08 eV, where ε is −4.6 + 16i across c and 5.8 + 20i along c."]}, "run_times": {"this_property": ["r²SCAN single point with independent-particle optics (8 atoms, 676 k-points, 100 bands, k·p interpolation between the k-points): 40 s on 4 vCPUs (AMD EPYC)."]}}